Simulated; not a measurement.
{"formula": "Rb5TlI6", "space_group": "C2/m", "property": "electric field gradients and quadrupole couplings", "method": {"name": "r²SCAN+rVV10", "program": "dft", "known_error": "In our tests on 74 crystals, 83 quadrupole couplings of various elements lay typically 10% from the measured ones, and within 25% four times in five, though small ones can be far off."}, "notes": ["The gradients are for atoms at rest. Vzz is the tensor's principal value of largest size. A coupling is the size of eQVzz/h, for the isotope's tabulated quadrupole moment Q (Stone, IAEA, INDC(NDS)-0833, 2021). A site's number counts its element's sites in the structure's order.", "Spin–orbit coupling is left out, which can move the gradients at and beside Tl and I. In our tests it moved some heavy elements' by next to nothing, and Bi's in Bi₂Se₃ by over half.", "We haven't compared a gradient at Tl with measurement, so the known error doesn't cover it.", "The remaining notes are on the crystal's structure and ground state.", "Without spin–orbit coupling, the gap in r²SCAN+rVV10 of a halide of Tl or Pb is typically about 10% too narrow.", "With spin–orbit coupling a gap in r²SCAN+rVV10 is usually too narrow, so it needn't be nearer the real one than the gap without."], "caution": "Some of these results are doubtful; see the notes after them.", "values": {"sites": {"Rb1": {"Vzz_1e21_V_per_m2": -0.78, "asymmetry": 0.9, "isotope": "87Rb", "quadrupole_coupling_size_MHz": 2.51, "highest_NQR_line_MHz": 1.42}, "Rb2": {"Vzz_1e21_V_per_m2": -0.47, "asymmetry": 0.38, "isotope": "87Rb", "quadrupole_coupling_size_MHz": 1.5, "highest_NQR_line_MHz": 0.77}, "Rb3": {"Vzz_1e21_V_per_m2": 0.37, "asymmetry": 0.02, "isotope": "87Rb", "quadrupole_coupling_size_MHz": 1.2, "highest_NQR_line_MHz": 0.599}, "Tl": {"Vzz_1e21_V_per_m2": -0.159, "asymmetry": 0.17}, "I1": {"Vzz_1e21_V_per_m2": 4.86, "asymmetry": 0.17, "Vzz_axis": "along its bonds to Rb and Tl", "isotope": "127I", "quadrupole_coupling_size_MHz": 80.8, "highest_NQR_line_MHz": 24.1}, "I2": {"Vzz_1e21_V_per_m2": 4.8, "asymmetry": 0.09, "Vzz_axis": "along its bonds to Rb and Tl", "isotope": "127I", "quadrupole_coupling_size_MHz": 79.9, "highest_NQR_line_MHz": 23.9}}}, "structure": {"cell": {"a": 8.87, "b": 15.367, "c": 8.872, "beta": 109.48}, "sites": [["Rb", "2a", 0, 0, 0], ["Rb", "4g", 0, 0.3317, 0], ["Rb", "4h", 0, 0.1662, 0.5], ["Tl", "2d", 0, 0.5, 0.5], ["I", "4i", 0.2563, 0, 0.7465], ["I", "8j", 0.2448, 0.3368, 0.7454]], "relaxed_in": "r²SCAN+rVV10", "starting_structure": "a calculated one from the Alexandria database"}, "ground_state": {"method": "r²SCAN+rVV10", "program": "dft", "energy_above_hull_meV_per_atom": 6, "magnetic_order": "none"}, "notes_on_the_results": {"notes": ["By Löwdin's projections, I1's p orbital along the axis of Vzz holds 1.84 electrons, and the two across it 1.91 each on average; I2's p orbital along the axis of Vzz holds 1.84 electrons, and the two across it 1.91 each on average. These counts move charge from anions to cations, so they compare only between sites with like neighbours, and to about 0.03 electron. In our tests an imbalance of under 0.2 electron followed the gradient poorly.", "Where the asymmetry is near 1, Vzz's sign and axis say little."]}, "run_times": {"this_property": ["r²SCAN+rVV10 single point with electric field gradients (12 atoms, 80 k-points): 15 s on 16 vCPUs (Intel Xeon).", "r²SCAN+rVV10 single point (12 atoms, 80 k-points): 31 s on 16 vCPUs (Intel Xeon).", "Together these used 12 vCPU-minutes."]}}